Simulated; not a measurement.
{"formula": "CuHg2GaSe4", "space_group": "I-42m", "property": "electric field gradients and quadrupole couplings", "method": {"name": "r²SCAN+rVV10", "program": "dft", "known_error": "These runs use's own PAW data, which differ from the ground state's."}, "notes": ["The gradients are for atoms at rest. Vzz is the tensor's principal value of largest size. A coupling is the size of eQVzz/h, for the isotope's tabulated quadrupole moment Q (Stone, IAEA, INDC(NDS)-0833, 2021).", "Spin–orbit coupling is left out, which can move the gradients at and beside Hg. In our tests it moved some heavy elements' by next to nothing, and Bi's in Bi₂Se₃ by over half.", "We haven't compared a gradient at Hg with measurement, so the known error doesn't cover it.", "The remaining notes are on the crystal's structure and ground state.", "r²SCAN+rVV10 puts Cu's and Ag's filled d levels too high, so such a compound's gap is typically 0.6 to 1.1 eV too narrow, and can close."], "caution": "Some of these results are doubtful; see the notes after them.", "values": {"sites": {"Cu": {"Vzz_1e21_V_per_m2": 1.8, "asymmetry": 0.0, "isotope": "63Cu", "quadrupole_coupling_size_MHz": 9.59, "highest_NQR_line_MHz": 4.8}, "Hg": {"Vzz_1e21_V_per_m2": -9.25, "asymmetry": 0.0, "Vzz_axis": "along c", "isotope": "201Hg", "quadrupole_coupling_size_MHz": 86.5, "highest_NQR_line_MHz": 43.3}, "Ga": {"Vzz_1e21_V_per_m2": 1.47, "asymmetry": 0.0, "isotope": "69Ga", "quadrupole_coupling_size_MHz": 6.08, "highest_NQR_line_MHz": 3.04}, "Se": {"Vzz_1e21_V_per_m2": 11.4, "asymmetry": 0.53}}}, "structure": {"cell": {"a": 5.789, "c": 11.952}, "sites": [["Cu", "2a", 0, 0, 0], ["Hg", "4d", 0, 0.5, 0.25], ["Ga", "2b", 0, 0, 0.5], ["Se", "8i", 0.2486, 0.2486, 0.1085]], "relaxed_in": "r²SCAN+rVV10", "starting_structure": "a calculated one, made by putting other elements into a structure from the Materials Project or the Crystallography Open Database and relaxing it with the learned potential PET-OMat"}, "ground_state": {"method": "r²SCAN+rVV10", "program": "dft", "energy_above_hull_meV_per_atom": 24, "magnetic_order": "none"}, "notes_on_the_results": {"notes": ["At Cu, Ga and Se, a coarser mesh of k-points may change the gradient by up to a quarter, or by 0.04 × 10²¹ V/m² where it is small."]}, "run_times": {"this_property": ["r²SCAN+rVV10 single point with electric field gradients (8 atoms, 2,025 k-points): 72 s on 4 vCPUs (Intel Xeon).", "r²SCAN+rVV10 single point with electric field gradients on a coarser k-mesh as a check (8 atoms, 972 k-points): 87 s on 4 vCPUs (Intel Xeon).", "Together these used 11 vCPU-minutes."]}}